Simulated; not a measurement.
{"formula": "BiCuRuO5", "space_group": "C2/c", "property": "magnetic ground state among collinear orders", "method": {"name": "r²SCAN+U (U = 3 eV on Cu)", "program": "dft", "known_error": "It can choose the wrong order, or give one to a crystal that really has none, and on three antiferromagnets of divalent Cu in our tests, r²SCAN with a U made the strongest coupling 1.3 to 1.9 times the measured one. Its competing phases and elements may have used any of our builds. Put on one zero, their energies agreed within 0.13 meV per atom in nine of ten, but about one magnetic run in fifty ended in another state."}, "notes": ["The values leave out spin–orbit coupling.", "r²SCAN+U puts Cu's and Ag's filled d levels too high, so such a compound's gap is typically 0.8 to 1.5 eV too narrow, and can close."], "caution": "Some of these results are doubtful; see the notes after them.", "values": {"magnetic_order": "none", "kind_of_order_is_decided_in_this_method": false, "net_moment_μB_per_formula_unit": 0.0}, "structure": {"cell": {"a": 6.931, "b": 9.397, "c": 7.292, "beta": 117.13}, "sites": [["Bi", "4e", 0, 0.0521, 0.25], ["Cu", "4e", 0, 0.4429, 0.25], ["Ru", "4c", 0.25, 0.25, 0], ["O", "4e", 0, 0.8223, 0.25], ["O", "8f", 0.0665, 0.2981, 0.0986], ["O", "8f", 0.2298, 0.0446, 0.081]], "relaxed_in": "r²SCAN+U (U = 3 eV on Cu)", "starting_structure": "a calculated one from the Alexandria database"}, "ground_state": {"method": "r²SCAN+U", "program": "dft", "energy_above_hull_meV_per_atom": 123}, "notes_on_the_results": {"notes": ["A second start reached a lower form with another magnetic state, so the kind of order isn't decided.", "Started from a learned potential's guess instead, DFT relaxes the crystal into another form, with space group Cm and 12.16 Å³ per atom, which is 99 meV per atom lower, and which the energy above the hull doesn't count. That form is ferrimagnetic, with moments of up to 1.37 μB within atomic spheres.", "No lower state came from starting with parallel or opposed spins."]}}